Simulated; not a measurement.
{"formula": "Y3Al5O12", "space_group": "Ia-3d", "property": "relaxed structure and ground state", "method": {"name": "PBE", "program": "VASP 6.6.1", "in_general": "The crystal is relaxed with density functional theory in VASP, a plane-wave PAW code, using PBE, a GGA functional, with spin. DFT starts from a learned potential's guess (PET-MAD or PET-OMat) where that lies near the starting structure, and from the starting structure too where the guess goes far. A few collinear magnetic orders are tried wherever a moment survives, and the relaxation keeps the starting symmetry unless such an order lowers it. All this is at 0 K, for perfectly ordered crystals, without zero-point energy, spin–orbit coupling, a Hubbard U or long-range dispersion forces. VASP gives the energies, forces and stresses, and our own optimiser moves the atoms and the cell, with the stress corrected for the finite cutoff."}, "structure": {"cell": {"a": 12.108}, "sites": [["Y", "24c", 0.125, 0, 0.25], ["Al", "16a", 0, 0, 0], ["Al", "24d", 0.375, 0, 0.25], ["O", "96h", 0.0302, 0.0504, 0.6492]], "relaxed_in": "PBE", "starting_structure": "a measured one from the Crystallography Open Database", "before_relaxation": {"space_group": "Ia-3d", "cell": {"a": 12}, "sites": [["Y", "24c", 0.125, 0, 0.25], ["Al", "16a", 0, 0, 0], ["Al", "24d", 0.375, 0, 0.25], ["O", "96h", 0.0303, 0.0506, 0.6488]]}}, "values": {"volume_Å3_per_atom": 11.09, "density_g_per_cm3": 4.44, "formation_energy_eV_per_atom": -3.258, "band_gap_eV": 4.57, "least_direct_gap_eV": 4.57, "magnetic_order": "none"}, "measured": ["Measured at an unlisted temperature: a = 12.000 Å (Dobrzycki et al., Inorganic Chemistry, 2004; COD 4312143). The relaxed volume is 2.7% larger. In the measured cell, the relaxed fractional coordinates put every atom within 0.01 Å of its measured place."], "notes_on_the_results": {"notes": ["Relaxed Y₃Al₅O₁₂: space group Ia-3d, 80 atoms in the primitive cell, 11.09 Å³ per atom, 4.44 g/cm³", "Neighbours: Y has 8 O (4 at 2.32 and 4 at 2.46 Å). Al1 has 6 O at 1.94 Å [AlO₆ octahedron, angles 87 to 93°]. Al2 has 4 O at 1.78 Å [AlO₄ tetrahedron, angles 100 to 114°]. O has 2 Al at 1.78 and 1.94 Å (131° apart) and 2 Y at 2.32 and 2.46 Å. The shortest Y–Al distance is 3.03 Å, Al–Al 3.38 Å and Y–Y 3.71 Å.", "Formation energy: −3.258 eV per atom, from hcp Y (space group P6_3/mmc), fcc Al (space group Fm-3m) and O₂ molecules.", "Magnetism: no moments survive from a start with parallel spins.", "Band gap (PBE): 4.57 eV, direct, at Γ."]}, "run_times": {"this_calculation": ["The learned potential PET-MAD, first guess at the structure, which DFT may not use (80 atoms): 15 s on 4 vCPUs (AMD EPYC).", "VASP, PBE single point, 2 runs (80 atoms): 6.9 min (3×3×3 k-mesh) and 16 min (2×2×2 k-mesh, spin-polarised, light settings) on 32 vCPUs (AMD EPYC).", "The learned potential PET-OMat, finite-difference Hessian to precondition DFT's relaxation (80 atoms): 18 s on 4 vCPUs (AMD EPYC).", "VASP, PBE relaxation (80 atoms, 2×2×2 k-mesh, 3 steps): 12 min on 32 vCPUs (AMD EPYC).", "VASP, PBE single point with band energies (80 atoms, 3×3×3 k-mesh, bands at 10 k-points): 15 min on 32 vCPUs (Intel Xeon).", "Together these used 27 vCPU-hours."]}}